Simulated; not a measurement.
{"formula": "ReAl6", "space_group": "Cmcm", "property": "surface energy and work function", "of": {"face": "(0 0 1)", "terminations": ["2 Al, with Al at 0.90 Å beneath it as cut", "Al, with ReAl2 at 1.34 Å beneath it as cut"]}, "method": {"name": "r²SCAN on a slab", "program": "dft", "known_error": "In our r²SCAN tests, work functions were 0.2 eV too low on average and up to 0.7 (37 faces of 16 crystals), and five elements' mean surface energies within 21% of measurement; compounds' are untested."}, "notes": ["The surface stress is rough: in our test on one face of a metal, it went from 0.8 to 1.9 N/m with the mesh and the thickness.", "The cut breaks 36.1 Al–Al (2.51 to 2.96 Å) and 8.0 Re–Al (2.63 Å) bonds per nm², for the two new faces together.", "The slab's two sides differ, so its energy and stress are their means, and any pair of numbers is in the order of the terminations.", "The slab is bare and stoichiometric. A learned potential (PET-OMat) chose its cut and starting positions, from which r²SCAN relaxed it, with its middle held. A reconstruction may have been missed, and no other thickness was tried.", "The values leave out spin–orbit coupling."], "caution": "Some of these results are doubtful; see the notes after them.", "structure": {"cell": {"a": 7.592, "b": 6.573, "c": 8.99}, "sites": [["Re", "4c", 0, 0.0425, 0.25], ["Al", "8e", 0.1754, 0, 0], ["Al", "8f", 0, 0.3675, 0.1004], ["Al", "8g", 0.1808, 0.7078, 0.25]], "relaxed_in": "r²SCAN", "starting_structure": "a calculated one from the Materials Project", "slab": {"atoms": 28, "thickness_A": 18.0, "surface_cell": {"a": 5.02, "b": 5.02, "gamma": 98.2}}}, "values": {"mean_surface_energy_J_per_m2": 1.56, "work_function_eV": [4.48, 4.48], "mean_tensile_surface_stress_averaged_over_directions_N_per_m": 1.1, "outer_atoms_move_out_from_slab_middle_A": [{"Al": -0.08}, {"Al": -0.75}]}, "ground_state": {"method": "r²SCAN", "program": "dft", "energy_above_hull_meV_per_atom": 15, "magnetic_order": "none"}, "notes_on_the_results": {"notes": ["Relaxing moves Al atoms by up to 1.4 Å, so the values are of a face that has rearranged, and may no longer end as it was cut.", "Another cut of this face, which the learned potential puts about as low or lower, wasn't calculated to the end or failed a check."]}, "run_times": {"this_property": ["The learned potential PET-OMat, first guess at the structure, which DFT may not use (14 atoms): 7 s on 4 vCPUs (AMD EPYC).", "The learned potential PET-OMat, screening and relaxations of candidate slabs, 3 runs (at most 112 atoms): from 71 s (1 face) to 8.8 min (12 faces) on 16 vCPUs (AMD EPYC), summing to 12 min.", "r²SCAN relaxation in a fixed cell, 5 runs (cell with vacuum): from 36 s (42 atoms, 40 k-points, 5 steps) to 68 s (56 atoms, 32 k-points, 8 steps) on 16 vCPUs (AMD EPYC), summing to 3.9 min.", "r²SCAN single point, 9 runs: from 13 s (14 atoms, 968 k-points) to 54 s (56 atoms, 66 k-points, cell with vacuum) on 16 vCPUs (AMD EPYC), summing to 5.0 min.", "Together these used 5.5 vCPU-hours.", "These runs were for 5 cuts of its faces together."]}}